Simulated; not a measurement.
{"material": "amorphous In₆₁Si₂₈Sn₁₁ oxide", "nominal_atomic_percent": {"In": 22.63, "O": 62.89, "Si": 10.39, "Sn": 4.08}, "how_its_cells_were_made": "The learned potential PET-MAD-S 1.6 cooled 6 melts of about 98 atoms (starting temperature 3300 to 4000 K) at 72 to 88 K/ps, with its pressure corrected to DFT's, to 45% of their starting temperature, and then to 300 K in a few ps. VASP, in r²SCAN+rVV10 without spin, then relaxed each glass's atoms and volume at 0 K. Springs kept the hot anions from pairing. So fast a quench leaves more disorder than a real glass has, and the composition may really crystallise or unmix.", "cell": "Number 3 of 6. One cell's values scatter about the glass's.", "atoms_in_the_cell": {"In": 22, "O": 61, "Si": 10, "Sn": 4}, "structure": {"method": "A learned potential's quench, last relaxed in r²SCAN+rVV10 by our DFT code.", "cubic_cell_side_angstrom": 10.821, "positions_angstrom": {"In": [[2.9, 2.43, 7.54], [10.52, 2.54, 6.22], [3.61, 4.64, 9.85], [7.62, 2.83, 10.44], [8.42, 10.18, 10.51], [0.23, 5.64, 4.08], [0.88, 0.03, 0.89], [5.37, 4.08, 1.7], [5.34, 10.07, 1.14], [0.06, 10.72, 8.27], [5.81, 10.46, 7.87], [3.02, 9.77, 6.77], [1.5, 3.74, 1.62], [5.51, 8.8, 4.36], [10.69, 2.85, 9.81], [0.53, 8.95, 4.94], [8.88, 9.01, 2.61], [5.41, 1.46, 5.09], [9.44, 5.68, 6.93], [8.17, 3.55, 3.49], [8.36, 0.27, 5.43], [9.04, 5.55, 0.9]], "O": [[8.7, 6.91, 2.52], [1.73, 3.51, 3.67], [6.52, 10.67, 4.49], [4.17, 4.92, 3.28], [2.05, 8.76, 1.13], [0.68, 2.07, 0.71], [6.72, 5.46, 3.55], [2.25, 6.25, 2.09], [9.17, 2.2, 4.57], [6.01, 0.6, 9.67], [0.38, 7.77, 3.02], [3.87, 3.3, 5.52], [7.4, 7.97, 4.38], [4.38, 10.13, 2.94], [7.59, 9.74, 6.96], [4.24, 0.75, 6.77], [0.9, 2.0, 8.27], [8.94, 3.62, 7.32], [3.93, 9.61, 8.62], [1.02, 9.6, 6.86], [1.39, 10.15, 9.79], [10.45, 4.66, 2.33], [9.63, 9.86, 4.3], [0.33, 6.2, 8.42], [9.97, 9.75, 1.02], [5.33, 5.39, 10.79], [1.72, 1.94, 5.79], [0.26, 6.85, 0.41], [6.93, 8.87, 9.19], [5.04, 8.77, 6.43], [2.29, 6.09, 4.68], [8.22, 7.16, 7.53], [7.3, 9.84, 1.43], [4.25, 7.56, 3.32], [2.47, 6.89, 9.83], [9.03, 1.3, 10.03], [4.75, 8.32, 0.16], [0.37, 4.55, 6.07], [9.24, 4.22, 10.14], [2.61, 9.65, 4.7], [1.58, 0.13, 2.77], [6.67, 3.36, 8.72], [3.43, 3.73, 0.93], [5.74, 2.29, 0.59], [1.29, 4.6, 10.32], [6.76, 4.31, 6.24], [7.93, 6.97, 10.73], [2.83, 4.58, 7.84], [6.95, 1.71, 6.62], [0.17, 7.05, 5.82], [2.98, 7.46, 7.09], [9.74, 0.78, 6.84], [5.2, 6.73, 8.37], [3.83, 0.38, 0.27], [6.06, 2.98, 3.77], [8.93, 5.57, 4.75], [9.43, 9.27, 8.85], [7.61, 3.95, 1.53], [3.48, 1.38, 3.95], [4.91, 6.32, 5.73], [3.96, 2.47, 9.32]], "Si": [[7.89, 6.53, 3.87], [8.14, 8.65, 8.04], [3.3, 6.3, 3.4], [7.32, 3.2, 7.27], [4.78, 1.49, 10.33], [2.96, 10.67, 3.48], [1.01, 6.16, 9.9], [4.61, 7.24, 6.99], [1.22, 7.48, 1.66], [2.62, 2.62, 4.63]], "Sn": [[1.71, 5.96, 6.78], [5.38, 4.62, 4.9], [2.95, 8.87, 10.13], [6.13, 7.1, 10.09]]}}, "density": {"method": "The volume that VASP's r²SCAN+rVV10 gave after the learned potential's quench.", "known_error": "It was 4% from the measured density (root mean square) in 45 oxide glasses and dense films.", "g_per_cm3": 5.58}, "thermal_conductivity": {"method": "Calculated by the harmonic theory of Allen and Feldman, in r²SCAN+rVV10 without spin, by our plane-wave PAW DFT code. That relaxed the cell's atoms again at its volume, to 0.003 eV/Å, and found its force constants by perturbation theory, at 500 eV and Γ. They were interpolated to 4×4×4 wavevectors, with the long-ranged forces of the Born charges. A mode's diffusivity sums its couplings to the others by the heat flux, and we gave that sum's delta function a Gaussian's standard deviation of 1.2 meV, which is four spacings of the lower half of the modes. The modes have Bose–Einstein statistics, and the structure is frozen at every temperature. Anharmonicity, the long free paths of sound waves, any electrons' heat and a film's interfaces are left out.", "known_error": "It usually reads low, and it failed its check on films. For about 55 bulk oxide glasses at room temperature, it gave a median 0.8 of the measured value, and 0.65 to 1.1 for eight in ten. About a quarter of those were measured as diffusivities, which we multiplied by our own heat capacities. For 19 oxide and nitride films the median was 0.8 too, but that range was 0.5 to 1.6, and it predicted the changes between one laboratory's films no better than assuming none. In–Zn and In–Ga–Zn oxides read 0.45 to 0.75, and no oxide of Hf or Zr could be checked. Other temperatures are nearly unchecked, and the cold values can be much lower still, as Si₃N₄'s was at 100 K.", "at_300_k_w_per_m_k": 0.623, "along_x_y_and_z_at_300_k_w_per_m_k": [0.642, 0.599, 0.629], "by_temperature_w_per_m_k": {"100 K": 0.369, "150 K": 0.474, "200 K": 0.543, "250 K": 0.59, "300 K": 0.623, "400 K": 0.665, "500 K": 0.688, "600 K": 0.703}}, "dielectric_response": {"method": "Perturbation theory in r²SCAN+rVV10 by our DFT code, on a shifted 2×2×2 mesh, with the ions' part from the harmonic modes at Γ. One soft mode can dominate that part in a cell.", "known_error": "These weren't themselves checked against measurements. In 356 oxide cells both constants were a median 2% above those of a method in VASP, whose static constant erred by about 25% against measured oxides. That one was 1.6 to 1.8 times too high for five of nine films with much La or Zr, and only 0.4 to 0.6 of the four highest measured constants, those of Nb₂O₅, SrTa₂O₆, LaLuO₃ and a bismuth borate.", "electronic_dielectric_constant": 3.66, "static_dielectric_constant": 12.7, "mean_born_charges_e": {"In": 3.26, "O": -1.98, "Si": 3.28, "Sn": 4.01}}, "run_times": ["r²SCAN+rVV10 relaxation, perturbation theory with a field and Allen–Feldman sums in our DFT code (97 atoms): 517 s on 16 vCPUs (AMD EPYC)."]}